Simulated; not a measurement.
{"formula": "Au6Sn2Bi", "space_group": "C2/c", "property": "orbital make-up of the electronic states", "method": {"name": "r²SCAN, with Löwdin's projections of the states", "program": "our DFT code", "known_error": "In our tests on 61 crystals, our DFT code and VASP agreed within 0.05 eV on a centre and 1 point on a share nine times in ten, but another choice of orbitals often changes a share by 10 to 60% of itself, and typically moves a centre by 0.1 eV, or by 0.3 for an early metal's d and 0.7 for a metal's p."}, "notes": ["Our DFT code projects the states on free atoms' orbitals, made orthogonal by Löwdin's method, and our own script averages over energy, so counts and shares are approximate.", "A shell's centre is the mean energy of the middle 80% of its filled states, over all its element's atoms, and its marks are the means around their 10% and 90% points. Its count includes its share of the bonds, so a formally empty shell has one too.", "Energies are from the Fermi level, and states are counted down to −12 eV, or −17 for Sn 5s, Sn 5p, Bi 6s and Bi 6p. A shell may have gaps between its marks, so its centre is a mean and needn't be a level. Weight in a distant band can pull a mark far out, and the centre too.", "Densities of states are of both spins, and are converged to about 5%, except beside narrow peaks and in dips. Those at the Fermi level are averaged over about 0.1 eV, so beside a steep edge they take in its tail.", "The rest of the states lies in shells that aren't named, such as most elements' outer s, or in no orbital, as between the atoms. Most metals' empty p shells aren't projected on, so their neighbours' counts and shares take in part of that weight.", "These states are calculated without spin–orbit coupling, which would split Au 5d, Bi 6p and Sn 5p."], "values": {"filled_shells": {"Au 5d": {"electrons_per_atom": 9.7, "centre_eV": -4.53, "lower_mark_eV": -6.1, "upper_mark_eV": -2.9}, "Sn 5s": {"electrons_per_atom": 1.7, "centre_eV": -7.31, "lower_mark_eV": -9.5, "upper_mark_eV": -1.5}, "Sn 5p": {"electrons_per_atom": 2.7, "centre_eV": -3.62, "lower_mark_eV": -6.9, "upper_mark_eV": -0.5}, "Bi 6s": {"electrons_per_atom": 1.9, "centre_eV": -10.98, "lower_mark_eV": -12.0, "upper_mark_eV": -4.0}, "Bi 6p": {"electrons_per_atom": 3.1, "centre_eV": -3.4, "lower_mark_eV": -6.7, "upper_mark_eV": -0.5}}, "states_at_the_fermi_level_per_eV_per_atom": 0.34, "mean_states_per_eV_per_atom_in_ranges_from_the_fermi_level": {"−1.5 to 0 eV": 0.37, "−0.3 to 0 eV": 0.41, "0 to 0.3 eV": 0.31, "0 to 1.5 eV": 0.34}, "shares_at_the_fermi_level_percent": {"Sn 5p": 32, "Bi 6p": 18, "Au 5d": 17, "Sn 5s": 5, "Bi 6s": 1, "the rest": 27}, "states_at_the_fermi_level_per_eV_per_atom_of_its_element": {"Au 5d": 0.086, "Sn 5s": 0.083, "Sn 5p": 0.48, "Bi 6s": 0.027, "Bi 6p": 0.55}}, "structure": {"cell": {"a": 11.645, "b": 9.378, "c": 7.883, "beta": 112.79}, "sites": [["Au", "8f", 0.0787, 0.0929, 0.4372], ["Au", "8f", 0.0981, 0.3339, 0.6656], ["Au", "8f", 0.1405, 0.212, 0.0335], ["Sn", "8f", 0.2294, 0.0422, 0.7963], ["Bi", "4e", 0, 0.3863, 0.25]], "relaxed_in": "r²SCAN", "starting_structure": "a calculated one from the Alexandria database"}, "ground_state": {"method": "r²SCAN", "program": "our DFT code", "energy_above_hull_meV_per_atom": 62, "magnetic_order": "none"}, "notes_on_the_results": {"notes": ["Within 1.5 eV of the Fermi level the density of states, per eV and atom and averaged over about 0.1 eV, is highest (0.41) at −0.15 eV. Within 1.5 eV of the Fermi level it is lowest (0.28) at +0.10 eV."]}, "run_times": {"this_property": ["Our DFT code, r²SCAN single point with density of states (18 atoms, 5×5×5 k-mesh, 900-point k-mesh for the density of states): 2.9 min on 16 vCPUs (Intel Xeon)."]}}